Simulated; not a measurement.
{"formula": "Fr2PbCl4", "space_group": "I4/mmm", "property": "electric field gradients and quadrupole couplings", "method": {"name": "r²SCAN+rVV10", "program": "dft", "known_error": "In our tests on 74 crystals, 83 quadrupole couplings of various elements lay typically 10% from the measured ones, and within 25% four times in five, though small ones can be far off."}, "notes": ["The gradients are for atoms at rest. Vzz is the tensor's principal value of largest size. A coupling is the size of eQVzz/h, for the isotope's tabulated quadrupole moment Q (Stone, IAEA, INDC(NDS)-0833, 2021). A site's number counts its element's sites in the structure's order.", "Spin–orbit coupling is left out, which can move the gradients at and beside Pb. In our tests it moved some heavy elements' by next to nothing, and Bi's in Bi₂Se₃ by over half.", "We haven't compared a gradient at Fr and Pb with measurement, so the known error doesn't cover it.", "The remaining notes are on the crystal's structure and ground state.", "Nearly all the compounds of Fr from which the hull is built are copies of like elements' compounds, so a missing competing phase is likelier than usual.", "Without spin–orbit coupling, the gap in r²SCAN+rVV10 of a halide of Tl or Pb is typically about 10% too narrow.", "With spin–orbit coupling a gap in r²SCAN+rVV10 is usually too narrow, so it needn't be nearer the real one than the gap without."], "structure": {"cell": {"a": 5.603, "c": 17.546}, "sites": [["Fr", "4e", 0, 0, 0.3594], ["Pb", "2a", 0, 0, 0], ["Cl", "4c", 0, 0.5, 0], ["Cl", "4e", 0, 0, 0.163]], "relaxed_in": "r²SCAN+rVV10", "starting_structure": "a guess, made by putting other elements into another crystal's structure, with its cell estimated from like compounds, by learned potentials and a fit to DFT's volumes"}, "values": {"sites": {"Fr": {"Vzz_1e21_V_per_m2": -6.57, "asymmetry": 0.0}, "Pb": {"Vzz_1e21_V_per_m2": -4.31, "asymmetry": 0.0}, "Cl1": {"Vzz_1e21_V_per_m2": 7.59, "asymmetry": 0.16, "Vzz_axis": "at right angles to c (towards a neighbouring Pb)", "isotope": "35Cl", "quadrupole_coupling_size_MHz": 15.0, "highest_NQR_line_MHz": 7.53}, "Cl2": {"Vzz_1e21_V_per_m2": 3.91, "asymmetry": 0.0, "Vzz_axis": "along c (towards a neighbouring Pb)", "isotope": "35Cl", "quadrupole_coupling_size_MHz": 7.73, "highest_NQR_line_MHz": 3.87}}}, "ground_state": {"method": "r²SCAN+rVV10", "program": "dft", "energy_above_hull_meV_per_atom": 17, "magnetic_order": "none"}, "notes_on_the_results": {"notes": ["By Löwdin's projections, Cl1's p orbital along the axis of Vzz holds 1.71 electrons, and the two across it 1.93 each on average; Cl2's p orbital along the axis of Vzz holds 1.81 electrons, and the two across it 1.94 each on average. These counts move charge from anions to cations, so they compare only between sites with like neighbours, and to about 0.03 electron. In our tests such counts followed large changes of a gradient, but not always those of about 10%."]}, "run_times": {"this_property": ["r²SCAN+rVV10 single point with electric field gradients (7 atoms, 147 k-points): 26 s on 4 vCPUs (Intel Xeon).", "r²SCAN+rVV10 single point (7 atoms, 147 k-points): 30 s on 4 vCPUs (Intel Xeon).", "Together these used 3.7 vCPU-minutes."]}}